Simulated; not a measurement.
{"formula": "Cs3Bi2NpSe6", "space_group": "C2/m", "property": "band gap", "method": {"name": "HSE06, without phonons or spin–orbit coupling", "program": "dft", "known_error": "We have no test on such magnets, and in our tests on four magnetic dioxides of actinides HSE06 missed the measured gap by 0.3 eV on average."}, "notes": ["Whether the gap is direct is judged in the zone of the magnetic cell, which is twice as large as the crystal's primitive cell and folds its bands.", "Spin–orbit coupling, which is left out, may narrow this gap.", "In our tests on 266 insulators with bismuth, it took 0.45 eV off the gap in the median, and up to 1.7.", "HSE06 with spin–orbit coupling isn't set up here for magnets.", "The remaining notes are on the crystal's structure and ground state.", "A partly filled 5f shell has several states in r²SCAN, and a calculation can end in one that is up to 0.1 eV per atom above the lowest, with another gap and another ranking of the magnetic orders.", "The ground state's moments on neptunium are the spins alone, without the orbital moments that spin–orbit coupling brings. The real moments on neptunium, and their order, may be quite different, or they may vanish.", "r²SCAN puts the filled 5f levels of neptunium too high and the empty ones too low, so the real gap may be much wider than r²SCAN's.", "The ground state's band edges weren't searched for again with spin–orbit coupling, so its gap with that may be too wide. The ground state's two gaps alone don't show whether spin–orbit coupling has inverted the bands.", "r²SCAN+rVV10 can choose the wrong magnetic order, or give one to a crystal that really has none."], "structure": {"cell": {"a": 7.484, "b": 12.963, "c": 8.703, "beta": 106.65}, "sites": [["Cs", "2a", 0, 0, 0], ["Cs", "4g", 0, 0.3329, 0], ["Bi", "4h", 0, 0.1666, 0.5], ["Np", "2d", 0, 0.5, 0.5], ["Se", "4i", 0.2314, 0, 0.6932], ["Se", "8j", 0.2309, 0.3335, 0.6932]], "relaxed_in": "r²SCAN+rVV10", "starting_structure": "a calculated one from the Alexandria database"}, "values": {"band_gap_eV": 2.06, "gap_type": "indirect", "least_direct_gap_eV": 2.13, "band_gap_with_spin_orbit_eV": null}, "ground_state": {"method": "r²SCAN+rVV10", "program": "dft", "energy_above_hull_meV_per_atom": 0, "band_gap_eV": 1.15, "band_gap_with_spin_orbit_eV": 0.44, "magnetic_order": "antiferromagnetic"}, "run_times": {"this_property": ["HSE06 single point with band energies, with its SCF unconverged (24 atoms, 12 k-points, bands at 3 k-points, spin-polarised): 5.9 min on 32 vCPUs (Intel Xeon).", "HSE06 single point with band energies, 2 runs (24 atoms, 12 k-points, bands at 3 k-points, spin-polarised): 9.6 to 14 min each on 32 vCPUs (Intel Xeon).", "PBEsol+U single point, 2 runs (24 atoms, 4 k-points, spin-polarised): 50 to 72 s each on 4 vCPUs (Intel Xeon).", "PBEsol+U search for the lowest filling of the orbitals (24 atoms, 4 k-points, spin-polarised, light settings): 15 min on 4 vCPUs (Intel Xeon).", "Together these used 17 vCPU-hours."]}}